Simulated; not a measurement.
{"formula": "LaBiS3", "space_group": "P2_1/c", "property": "orbital make-up of the electronic states", "method": {"name": "r²SCAN+rVV10, with Löwdin's projections of the states", "program": "our DFT code", "known_error": "In our tests on 61 crystals, our DFT code and VASP agreed within 0.05 eV on a centre and 1 point on a share nine times in ten, but another choice of orbitals often changes a share by 10 to 60% of itself, and typically moves a centre by 0.1 eV, or by 0.3 for an early metal's d and 0.7 for a metal's p."}, "notes": ["Our DFT code projects the states on free atoms' orbitals, made orthogonal by Löwdin's method, and our own script averages over energy, so counts and shares are approximate.", "A shell's centre is the mean energy of the middle 80% of its filled states, over all its element's atoms, and its marks are the means around their 10% and 90% points. Its count includes its share of the bonds, so a formally empty shell has one too.", "Energies are from the valence-band top, and states are counted down to −12 eV, or −17 for La 5d, Bi 6s, Bi 6p and S 3p. A shell may have gaps between its marks, so its centre is a mean and needn't be a level. Weight in a distant band can pull a mark far out, and the centre too.", "The shares of the highest filled and the lowest empty state are means over any states that are degenerate with them. Those within 0.3 eV can differ, since a flatter band nearby can outweigh that state.", "The rest of the states lies in shells that aren't named, such as most elements' outer s, or in no orbital, as between the atoms. Most metals' empty p shells aren't projected on, so their neighbours' counts and shares take in part of that weight.", "The d shell of La is wide enough to take in part of the neighbours' states, so its weight in the filled states can be too high.", "The f shell of La is empty in the free atom, so its count is mixed in from other states, and its weight in the filled states depends much on the projection.", "r²SCAN puts the empty f levels of La too low, so their share of the lowest empty states can be too high.", "These states are calculated without spin–orbit coupling, which would split Bi 6p.", "The remaining notes are on the crystal's structure and ground state.", "Without spin–orbit coupling, the gap in r²SCAN+rVV10 of a compound of Pb, Bi or Po can be far wider than the real one, as it is in PbTe and Bi₂Te₃.", "With spin–orbit coupling a gap in r²SCAN+rVV10 is usually too narrow, so it needn't be nearer the real one than the gap without."], "structure": {"cell": {"a": 7.402, "b": 7.248, "c": 9.728, "beta": 95.81}, "sites": [["La", "4e", 0.0598, 0.238, 0.1546], ["Bi", "4e", 0.424, 0.7226, 0.5875], ["S", "4e", 0.1135, 0.6219, 0.1086], ["S", "4e", 0.2208, 0.0476, 0.9313], ["S", "4e", 0.3479, 0.5238, 0.8017]], "relaxed_in": "r²SCAN+rVV10", "starting_structure": "a calculated one from the Alexandria database"}, "values": {"filled_shells": {"La 5d": {"electrons_per_atom": 1.7, "centre_eV": null, "lower_mark_eV": null, "upper_mark_eV": -1.0}, "La 4f": {"electrons_per_atom": 0.2, "centre_eV": -1.57, "lower_mark_eV": -4.6, "upper_mark_eV": -0.4}, "Bi 6s": {"electrons_per_atom": 1.9, "centre_eV": -10.07, "lower_mark_eV": -13.3, "upper_mark_eV": -3.2}, "Bi 6p": {"electrons_per_atom": 2.2, "centre_eV": null, "lower_mark_eV": null, "upper_mark_eV": -1.8}, "S 3p": {"electrons_per_atom": 4.7, "centre_eV": -2.15, "lower_mark_eV": -4.3, "upper_mark_eV": -0.7}}, "shares_within_0.3_eV_of_the_valence_band_top_percent": {"S 3p": 81, "Bi 6s": 6, "La 5d": 4, "Bi 6p": 3, "La 4f": 3, "the rest": 3}, "shares_within_0.3_eV_of_the_conduction_band_bottom_percent": {"Bi 6p": 41, "La 5d": 26, "S 3p": 14, "La 4f": 6, "the rest": 13}, "shares_of_the_highest_filled_state_percent": {"S 3p": 83, "Bi 6s": 7, "La 4f": 4, "Bi 6p": 3, "La 5d": 1, "the rest": 2}, "shares_of_the_lowest_empty_state_percent": {"Bi 6p": 40, "La 5d": 30, "S 3p": 13, "La 4f": 3, "the rest": 13}}, "ground_state": {"method": "r²SCAN+rVV10", "program": "our DFT code", "energy_above_hull_meV_per_atom": 86, "magnetic_order": "none"}, "notes_on_the_results": {"notes": ["Part of La 5d lies far down, among the s bands, which pull its lower mark down to −12.0 eV, and can pull its centre too, which comes out at −3.55 eV, so neither is given as a value.", "Part of Bi 6p lies far down, among the s bands, which pull its lower mark down to −11.9 eV, and can pull its centre too, which comes out at −4.32 eV, so neither is given as a value.", "The remaining notes are on the crystal's structure and ground state.", "The crystal lies 86 meV per atom above another structure of this formula, one built by analogy with a form of LaTmS₃, in space group P2_1/m."]}, "run_times": {"this_property": ["Our DFT code, r²SCAN+rVV10 single point with density of states (20 atoms, 48 k-points, 384-point k-mesh for the density of states): 54 s on 16 vCPUs (AMD EPYC)."]}}